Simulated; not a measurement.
{"formula": "BaCdS2", "space_group": "Pnma", "property": "band gap", "method": {"name": "HSE06, without phonons or spin–orbit coupling, but for the values that name the coupling", "program": "dft", "known_error": "In our tests on 150 semiconductors to which it gave 1 to 4 eV, HSE06 missed the measured gap by 0.3 eV on average, and was up to about 1 eV too narrow in ionic ones."}, "caution": "The crystal's structure or ground state is in some doubt; see the notes after the results.", "values": {"band_gap_eV": 2.65, "gap_type": "direct", "valence_top_at": "Γ", "conduction_bottom_at": "Γ", "least_direct_gap_eV": 2.65, "band_gap_with_spin_orbit_eV": 2.65}, "structure": {"cell": {"a": 7.245, "b": 4.188, "c": 13.873}, "sites": [["Ba", "4c", 0.1296, 0.25, 0.142], ["Cd", "4c", 0.3866, 0.25, 0.8915], ["S", "4c", 0.1113, 0.25, 0.7452], ["S", "4c", 0.233, 0.25, 0.4762]], "relaxed_in": "r²SCAN+rVV10", "starting_structure": "a calculated one from the Materials Project"}, "ground_state": {"method": "r²SCAN+rVV10", "program": "dft", "energy_above_hull_meV_per_atom": 12, "band_gap_eV": 2.11, "magnetic_order": "none"}, "notes_on_the_results": {"notes": ["Spin–orbit coupling doesn't change the gap in r²SCAN on this structure, and so is taken not to change HSE06's.", "The remaining notes are on the crystal's structure and ground state.", "The crystal's relaxation moved far from the starting structure.", "Learned potentials relaxed some other structures of this formula and put them higher, and DFT didn't calculate them, so one may still be lower."]}, "run_times": {"this_property": ["HSE06 single point with band energies (16 atoms, 30 k-points, bands at 4 k-points): 48 s on 16 vCPUs (AMD EPYC).", "r²SCAN single point, 2 runs (16 atoms): 16 s (24 k-points) and 25 s (135 k-points) on 4 vCPUs (AMD EPYC).", "r²SCAN single point with band energies (16 atoms, 24 k-points, bands at 44 k-points): 12 s on 16 vCPUs (AMD EPYC).", "r²SCAN single point with band energies (16 atoms, 24 k-points, bands at 4 k-points): 12 s on 4 vCPUs (AMD EPYC).", "r²SCAN+SOC single point with band energies (16 atoms, 24 k-points, with a search for the band edges over many further k-points): 33 s on 16 vCPUs (AMD EPYC).", "Together these used 28 vCPU-minutes.", "Of these, the runs added for a study of the band edges with spin–orbit coupling (methods run: r²SCAN, r²SCAN+SOC) used 16 vCPU-minutes.", "A calculation may also rest on runs that weren't added for it."]}}